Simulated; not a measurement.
{"step": "Me-amd* + N2H4* → HMe-amd* + NH2NH*", "abbreviations": {"HMe-amd": "N,N'-dimethylacetamidine, C4H10N2", "Me-amd": "N,N'-dimethylacetamidinate, C4H9N2"}, "face": "Ru(10-15)", "about": "Part of a network of reactions for the thermal atomic layer deposition of Ru on itself. The slab was cut from the crystal at rev-vdW-DF2's lattice (a = 2.711, c = 4.276 Å), and is 7.2 Å thick, with its lowest 50% of atoms held. It has narrow (0001) terraces, between steps of both close-packed sorts. In rev-vdW-DF2's tests of this slab with Cl, CO and an adatom, a finer k-mesh than the energies' moved an energy of adsorption by up to 0.01 eV (0.6%), a wider cell (where the site was the same) by 0.01 eV (0.6%), and more held layers by 0.13 eV (7.0%), where the percentages are of those energies' mean size.", "method": "Plane-wave PAW DFT in our DFT code. rev-vdW-DF2 made the structures and vibrations, from starts that learned potentials proposed, and r²SCAN+rVV10, optB88-vdW and RPBE are single points on those structures. optB88-vdW is close kin to rev-vdW-DF2, so their agreement shows little, and RPBE has no dispersion, so it binds large fragments too weakly. A star marks what is adsorbed. Each fragment is alone in its cell on a clean face, where a film that grows is crowded and rough. Energies are electronic, with no zero-point energy unless they say so. The slab is Ru80, with its lowest 40 atoms held, in a cell of 1.35 nm² by 25 Å, with a dipole correction. Its k-mesh is 2×2 shifted for structures and 3×3 for energies, which are extrapolated from a Gaussian smearing of 0.2 eV. Each energy had a search for lower electronic states. rev-vdW-DF2's also tested for a magnet, and the other methods have spin only where it found one. Wavenumbers are with the slab held still, so by the reduced mass the stretch of a bond to one of its atoms is too low, by up to about half where that atom is much the lighter. Reactants and products are each at their lowest found, and apart, from runs that aren't among those timed here. Atoms count as bonded within 1.22 times the sum of their covalent radii plus 0.1 Å, and hollows of different stacking aren't told apart.", "search": "The learned potential PET-MAD began 18 scans and 40 guesses with the bonds half made, and refined the lowest, which it also tried at 24 other places. Another learned potential climbed from 32 copies of the lowest tops. DFT tried 3 of the lowest paths, and a lower one may exist. Moves between sites and conformers are taken to be faster than the step. One calculator jumped between all these structures, which is the likely cause of any warning on its trajectory's energy.", "known_errors": ["Against 15 barriers of small molecules on Ru, Rh, Ir and NiAl, derived from measurements (three are those of functionals that match molecular beams, one of them RPBE), the mean absolute error was 0.41 eV (46% of the mean size) in rev-vdW-DF2, 0.50 (55%) in r²SCAN+rVV10, 0.35 (39%) in optB88-vdW and 0.16 (18%) in RPBE. On average rev-vdW-DF2 put the 7 from the gas 0.56 eV (77%) too low, the 5 splittings on the surface 0.29 eV (31%) too low and the 3 recombinations 0.28 eV (22%) too high. In rev-vdW-DF2, 29 differences between them of over 0.2 eV (0.87 on average) were 58% off, and 86% had the right sign. So rev-vdW-DF2 missed our pass mark (0.2 eV and 25%, with differences under 50% off and 85% right in sign). RPBE met it. Trends between faces are barely tested. No measured case had a halogen, a precursor or a large ligand, or was on Mo or a silicide.", "A random 162 steps were searched again on PET-MAD alone, about three times as hard and from another seed. In rev-vdW-DF2 its top was over 0.1 eV lower (about 14% of a typical barrier) in 24, and that much higher in 11. Only 10 of the lower ones were converged saddles that lead to the products, and those were at most 0.5 eV lower.", "As a test of the program alone, VASP made r²SCAN+rVV10 single points on the same structures for 1099 steps of smaller fragments without spin. Its barriers differed from our DFT code's by a mean 0.004 eV (0.6% of their mean size), and by at most 0.03."], "outcome": "The top is a saddle that was converged on DFT's forces, with a negative curvature along its mode. DFT relaxations from its two sides gave the structures before and after it. Those could stop at 0.05 eV/Å, so either may be a shelf and no true minimum.", "top_above_the_reactants_eV": {"rev-vdW-DF2": 0.89, "r²SCAN+rVV10": 1.0, "optB88-vdW": 0.93, "RPBE": 1.25, "range": "0.36 eV, 35% of their mean size (0.11 eV without RPBE)"}, "reaction_energy_eV": {"rev-vdW-DF2": -0.16, "r²SCAN+rVV10": -0.12, "optB88-vdW": -0.07, "RPBE": 0.21, "range": "0.37 eV, 264% of their mean size (0.09 eV without RPBE)", "signs": "differ, but only by RPBE's"}, "rates": {"about": "By transition-state theory, at kT/h over the highest in free energy of the top and the two sides, with no tunnelling, diffusion or count of equivalent paths. Where two fragments meet, a constant is per site, and is to be multiplied by both coverages. The adsorbate's atoms vibrate harmonically on a rigid slab, with imaginary modes and those under 50 cm⁻¹ raised to that, which understates the entropy of what is loosely bound.", "°C": [200, 300, 400], "forward": {"rev-vdW-DF2_zero_point_change_to_the_top_eV": -0.13, "rev-vdW-DF2_prefactor_over_the_top_at_300_°C_per_s": "1.7e+11", "log10_rate_constant_per_s": {"rev-vdW-DF2": [3.1, 4.5, 5.5], "r²SCAN+rVV10": [1.9, 3.6, 4.7], "optB88-vdW": [2.8, 4.2, 5.3], "RPBE": [-0.7, 1.4, 2.9], "range": [3.8, 3.1, 2.6], "range_without_RPBE": [1.2, 0.9, 0.8]}}, "backward": {"rev-vdW-DF2_zero_point_change_to_the_top_eV": -0.16, "rev-vdW-DF2_prefactor_over_the_top_at_300_°C_per_s": "9.9e+12", "log10_rate_constant_per_s": {"rev-vdW-DF2": [3.5, 5.2, 6.4], "r²SCAN+rVV10": [2.7, 4.5, 5.8], "optB88-vdW": [4.1, 5.7, 6.8], "RPBE": [3.7, 5.4, 6.5], "range": [1.4, 1.2, 1.0], "range_without_RPBE": [1.4, 1.2, 1.0]}}}, "in_rev-vdW-DF2": {"apart": {"Me-amd*": "N to 1 Ru (×2)", "N2H4*": "N to 1 Ru (×2)", "HMe-amd*": "N to 2 Ru; C to 1 Ru; N to 1 Ru", "NH2NH*": "N to 2 Ru; N to 1 Ru"}, "along_the_path": {"before": {"eV_against_the_top_on_the_structures_mesh": -0.01, "parting_N16–H17_Å": 1.12, "forming_N5–H17_Å": 1.6, "bonded": "N to 1 Ru (×3); C to 1 Ru; N to 2 Ru"}, "top": {"eV_against_the_top_on_the_structures_mesh": 0.0, "parting_N16–H17_Å": 1.2, "forming_N5–H17_Å": 1.44, "bonded": "N to 1 Ru (×3); C to 1 Ru; N to 2 Ru"}, "after": {"eV_against_the_top_on_the_structures_mesh": -0.59, "parting_N16–H17_Å": 2.74, "forming_N5–H17_Å": 1.03, "bonded": "N to 1 Ru (×3); C to 1 Ru; N to 2 Ru"}}, "at_the_top": {"bonds_to_the_slab_Å": {"N5–Ru(s)": [2.12], "C6–Ru(s)": [2.15], "N11–Ru(s)": [2.1, 2.13], "N16–Ru(s)": [2.13], "N19–Ru(s)": [2.17]}, "own_bonds_Å": {"C1–N5": 1.48, "N5–C6": 1.45, "C6–C7": 1.51, "C6–N11": 1.41, "N11–C12": 1.47, "N16–H17": 1.2, "N16–N19": 1.46}, "bader_charge_e": -0.62, "bader_charges_e": {"C1": 0.27, "N5": -1.0, "C6": 0.57, "C7": 0.03, "N11": -1.03, "C12": 0.33, "N16": -0.73, "N19": -0.7}, "work_function_eV": {"clean": 4.87, "with_it": 3.53}, "d_band_centre_of_the_bonded_atoms_when_clean_eV": -1.38, "largest_move_of_a_slab_atom_Å": 0.13, "wavenumbers_cm-1": "583i 85 114 129 135 147 172 189 203 216 235 246 253 296 350 354 395 417 429 493 533 620 645 715 785 881 901 984 1003 1038 1054 1075 1076 1099 1120 1171 1184 1241 1296 1337 1371 1390 1409 1411 1419 1427 1430 1432 1442 1555 1671 2845 2884 2898 2909 2952 2973 2982 3020 3023 3280 3316 3394", "structure_Å": "C1 0.00 0.00 2.03; H2 0.02 0.21 3.12; H3 0.99 -0.36 1.71; H4 -0.72 -0.82 1.85; N5 -0.33 1.23 1.27; C6 -1.60 1.79 1.66; C7 -1.55 2.76 2.81; H8 -1.20 2.27 3.74; H9 -0.86 3.58 2.56; H10 -2.53 3.22 3.02; N11 -2.70 0.91 1.53; C12 -3.75 0.81 2.54; H13 -4.13 1.80 2.85; H14 -3.37 0.28 3.43; H15 -4.59 0.25 2.12; N16 2.07 2.16 1.79; H17 0.92 1.90 1.54; H18 2.31 1.69 2.67; N19 2.19 3.61 1.96; H20 2.89 3.82 2.67; H21 1.29 4.01 2.25; Ru(s) -0.50 1.18 -0.84; Ru(s) -2.74 2.32 -0.08; Ru(s) -2.62 -0.37 -0.13; Ru(s) 3.20 1.61 0.06; Ru(s) 2.90 4.33 0.03"}}, "run_times": ["a search for a fragment's poses with the learned potential PET-MAD (95 atoms): 1,066 s on 16 vCPUs (Intel Xeon).", "a search for a step's saddles with the learned potential PET-MAD (101 atoms): 1,655 s on 16 vCPUs (AMD EPYC).", "rev-vdW-DF2 search for a saddle and its ends in our DFT code, with the learned potential PET-MAD choosing the steps, 2 runs (101 atoms): 483 to 1,376 s each on 16 vCPUs (AMD EPYC).", "rev-vdW-DF2 relaxation of a slab in our DFT code (80 atoms): 45 s on 16 vCPUs (AMD EPYC).", "rev-vdW-DF2 single point on a slab in our DFT code, with a search for lower electronic states, 3 runs (80 to 101 atoms): 31 to 878 s each on 16 vCPUs (AMD EPYC, Intel Xeon).", "r²SCAN+rVV10 single point on a slab in our DFT code, with a search for lower electronic states, 2 runs (80 to 101 atoms): 170 to 267 s each on 16 vCPUs (AMD EPYC).", "optB88-vdW single point on a slab in our DFT code, with a search for lower electronic states, 2 runs (80 to 101 atoms): 45 to 174 s each on 16 vCPUs (AMD EPYC, Intel Xeon).", "RPBE single point on a slab in our DFT code, with a search for lower electronic states, 2 runs (80 to 101 atoms): 39 to 65 s each on 16 vCPUs (AMD EPYC).", "searches for saddles and their ends with a learned potential, and not DFT (101 atoms): 17 s on one shared H100.", "rev-vdW-DF2 force constants of an adsorbate by finite differences in our DFT code, 4 runs (101 atoms): 681 to 1,693 s each on 16 vCPUs (AMD EPYC, Intel Xeon)."]}